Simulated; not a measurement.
{"formula": "Nb", "space_group": "Im-3m", "property": "surface energy and work function", "of": {"face": "(2 1 1)", "termination": "half a plane of Nb, with Nb at 1.35 Å beneath it as cut"}, "method": {"name": "r²SCAN on a slab", "program": "dft", "known_error": "In our r²SCAN tests, work functions were 0.2 eV too low on average and up to 0.7 (37 faces of 16 crystals), and five elements' mean surface energies within 21% of measurement; compounds' are untested."}, "notes": ["The surface stress is rough: in our test on one face of a metal, it went from 0.8 to 1.9 N/m with the mesh and the thickness.", "The cut leaves half of one plane on each side, and a face that ends in a whole plane can have very different values. The measurements needn't be of this ending.", "The cut breaks 59.9 Nb–Nb (2.86 to 3.30 Å) bonds per nm², for the two new faces together.", "The slab is bare and stoichiometric. A learned potential (PET-OMat) chose its cut and starting positions, from which r²SCAN relaxed it. A reconstruction may have been missed, and no other thickness was tried."], "values": {"surface_energy_J_per_m2": 2.44, "work_function_eV": 4.11, "tensile_surface_stress_averaged_over_directions_N_per_m": 2.5, "outer_atoms_move_out_from_slab_middle_A": {"Nb": -0.3}}, "measured": ["The measured work function is 4.3 ± 0.15 eV, at room temperature, by photoelectric yield, on a polycrystalline film (Eastman, Physical Review B, 1970).", "The measured work function is 3.97 eV, on the (100) face, on a single crystal (quoted by Tran et al., arXiv:1902.07811, 2019).", "The measured work function is 4.96 eV, on the (110) face, at 5 K, by Kelvin probe force spectroscopy, on a clean surface (Alamdary et al., Advanced Materials, 2026).", "Another published value of the work function is 4.63 eV, on the (110) face, on a single crystal (quoted by Tran et al., arXiv:1902.07811, 2019).", "The measured work function is 4.08 eV, on the (111) face, on a single crystal (quoted by Tran et al., arXiv:1902.07811, 2019).", "The measured work function is 4.18 eV, on the (310) face, on a single crystal (quoted by Tran et al., arXiv:1902.07811, 2019).", "The measured work function is 4.29 eV, on the (311) face, on a single crystal (quoted by Tran et al., arXiv:1902.07811, 2019).", "A measured value depends on the face, and on how clean and flat the surface was.", "Measured on Nb (Im-3m): mean surface energy 2.1 J/m² (high temperature, near melting point).", "Measured: work function 4.45 eV ((211) face)."], "structure": {"cell": {"a": 3.302}, "sites": [["Nb", "2a", 0, 0, 0]], "relaxed_in": "r²SCAN", "starting_structure": "a measured one from the Crystallography Open Database", "slab": {"atoms": 24, "thickness_A": 16.2, "surface_cell": {"a": 2.86, "b": 9.34, "gamma": 90.0}}}, "ground_state": {"method": "r²SCAN", "program": "dft", "energy_above_hull_meV_per_atom": 0, "magnetic_order": "none"}, "notes_on_the_results": {"notes": ["Another cut of this face gives 2.53 J/m²."]}, "run_times": {"this_property": ["The learned potential PET-OMat, screening and relaxations of candidate slabs, 3 runs (at most 112 atoms): from 21 s (1 face) to 24 s (7 faces) on 16 vCPUs, summing to 67 s.", "r²SCAN relaxation in a fixed cell, 3 runs (cell with vacuum): from 21 s (7 atoms, 169 k-points, 3 steps) to 2.6 min (24 atoms, 52 k-points, 4 steps) on 16 vCPUs (AMD EPYC), summing to 4.3 min.", "r²SCAN relaxation in a fixed cell (9 atoms, 121 k-points, cell with vacuum, 3 steps): 22 s on 4 vCPUs (AMD EPYC).", "r²SCAN single point, 5 runs: from 10 s (1 atom, 10,108 k-points) to 30 s (7 atoms, 361 k-points, cell with vacuum) on 4 vCPUs (AMD EPYC), summing to 95 s.", "r²SCAN single point, 3 runs: from 24 s (12 atoms, 228 k-points, cell with vacuum) to 59 s (24 atoms, 114 k-points, cell with vacuum) on 16 vCPUs (AMD EPYC), summing to 1.9 min.", "Together these used 2.1 vCPU-hours.", "These runs were for 4 cuts of its faces together."]}}